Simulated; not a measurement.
{"formula": "C12H12NaO12Y", "space_group": "C222_1", "property": "spin–orbit splittings at the band edges", "method": {"name": "r²SCAN with spin–orbit coupling", "program": "dft", "known_error": "In our tests on 11 semiconductors with no atom heavier than tellurium, r²SCAN's split-off energies were typically 5% under the measured ones (in Carrier and Wei, arXiv:cond-mat/0403409), while its gaps are usually too narrow, and its spin splittings have had only one test against measurement (Sakano et al., arXiv:1205.3005)."}, "notes": ["The bands, and so the gap, were made self-consistent with spin–orbit coupling, with no atom moved.", "Coordinates of k are in the reciprocal axes of the conventional cell.", "The remaining notes are on the crystal's structure and ground state.", "The gap in r²SCAN+rVV10 is typically 20 to 30% too narrow, by our tests."], "structure": {"cell": {"a": 6.786, "b": 30.297, "c": 7.394}, "sites": [["Na", "4b", 0, 0.1416, 0.25], ["Y", "4b", 0, 0.6955, 0.25], ["H", "8c", 0.12, 0.1038, 0.5959], ["H", "8c", 0.1082, 0.0985, 0.912], ["H", "8c", 0.1107, 0.3496, 0.3831], ["H", "8c", 0.1846, 0.0515, 0.2426], ["H", "8c", 0.1847, 0.0306, 0.7616], ["H", "8c", 0.2229, 0.2913, 0.2285], ["C", "4b", 0, 0.4152, 0.25], ["C", "4b", 0, 0.4644, 0.25], ["C", "4b", 0, 0.5561, 0.25], ["C", "4b", 0, 0.605, 0.25], ["C", "8c", 0.0917, 0.2865, 0.3121], ["C", "8c", 0.1084, 0.2431, 0.4128], ["C", "8c", 0.178, 0.4875, 0.2563], ["C", "8c", 0.1784, 0.4668, 0.7454], ["O", "8c", 0.0097, 0.1007, 0.5139], ["O", "8c", 0.043, 0.2419, 0.5707], ["O", "8c", 0.0775, 0.3207, 0.443], ["O", "8c", 0.1595, 0.3949, 0.2837], ["O", "8c", 0.1617, 0.3739, 0.7539], ["O", "8c", 0.1831, 0.2104, 0.3316]], "relaxed_in": "r²SCAN+rVV10", "starting_structure": "a measured one from the Crystallography Open Database"}, "values": {"r²SCAN_gap_without_the_coupling_eV": 3.07, "r²SCAN_gap_with_the_coupling_eV": 3.07, "valence_top_at": "zone-boundary point k = (0, 1, 0)", "conduction_bottom_at": "zone-boundary point k = (0, 1, 0)", "valence_spin_splitting_meV": 0, "valence_spin_splitting_coefficient_α_eV_Å": "under 0.05", "conduction_spin_splitting_meV": 0, "conduction_spin_splitting_coefficient_α_eV_Å": "under 0.05"}, "ground_state": {"method": "r²SCAN+rVV10", "program": "dft", "energy_above_hull_meV_per_atom": 133, "magnetic_order": "none"}, "notes_on_the_results": {"notes": ["Without the coupling, neither edge is a threefold level that lies clear of the other bands, so no split-off energy is given.", "Spins at the valence edge: the band's two branches lie within 1 meV of each other. Near the zone-boundary point k = (0, 1, 0) they have no splitting that is linear in k, or one with a coefficient under 0.05 eV Å.", "Spins at the conduction edge: the band's two branches lie within 1 meV of each other. Near the zone-boundary point k = (0, 1, 0) they have no splitting that is linear in k, or one with a coefficient under 0.05 eV Å."]}, "run_times": {"this_property": ["r²SCAN single point, 2 runs (76 atoms): 13 s (15 k-points) and 25 s (60 k-points) on 16 vCPUs (AMD EPYC).", "r²SCAN single point with band energies, 2 runs (76 atoms, 15 k-points): 12 s (bands at 4 k-points) and 29 s (bands at 33 k-points) on 16 vCPUs (AMD EPYC).", "r²SCAN+SOC single point with band energies (76 atoms, 15 k-points, with a search for the band edges over many further k-points): 3.8 min on 16 vCPUs (AMD EPYC).", "Together these used 82 vCPU-minutes."]}}